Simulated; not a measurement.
{"formula": "SrCd2Sb2", "space_group": "P-3m1", "property": "relaxed structure and ground state", "method": {"name": "r²SCAN+D3", "program": "dft", "in_general": "The crystal is relaxed with density functional theory in a plane-wave PAW code, using r²SCAN+D3, with spin. That is r²SCAN, a meta-GGA functional, with the D3(BJ) correction for dispersion forces. DFT starts from a learned potential's guess (PET-MAD or PET-OMat) where that lies near the starting structure, and from the starting structure too where the guess goes far. A few collinear magnetic orders are tried wherever a moment survives, and the relaxation keeps the starting symmetry unless such an order lowers it. All this is at 0 K, for perfectly ordered crystals, without zero-point energy, spin–orbit coupling or a Hubbard U. D3 adds an attraction between pairs of atoms, whose strength goes by their elements and their numbers of neighbours. It is used with Becke–Johnson damping and without its three-body term. D4 has one, but its pair terms differ too, since they depend on charges and have other fitted numbers. In the binding between layers, chains or molecules, that difference outweighed the triples in about half of 38 crystals that we compared. For some elements the pairs' strength can change abruptly with the number of neighbours, which put steps of up to 75 meV per atom in the energies of their measured crystals as we scaled the cells. Such steps turned up with Cr, Mn, Fe, Co, Ni, Ge, Mo, Tc, Ru, Pd, In, Sn, W, Re, Tl and Pb, though seldom with some of them."}, "structure": {"cell": {"a": 4.719, "c": 7.805}, "sites": [["Sr", "1a", 0, 0, 0], ["Cd", "2d", "1/3", "2/3", 0.3689], ["Sb", "2d", "1/3", "2/3", 0.7498]], "relaxed_in": "r²SCAN+D3", "starting_structure": "a measured one from the Crystallography Open Database", "before_relaxation": {"space_group": "P-3m1", "cell": {"a": 4.709, "c": 7.822}, "sites": [["Sr", "1a", 0, 0, 0], ["Cd", "2d", "1/3", "2/3", 0.3692], ["Sb", "2d", "1/3", "2/3", 0.7492]]}}, "values": {"volume_Å3_per_atom": 30.11, "density_g_per_cm3": 6.13, "formation_energy_eV_per_atom": -0.646, "band_gap_eV": 0.39, "least_direct_gap_eV": 0.44, "magnetic_order": "none"}, "measured": ["Measured at an unlisted temperature: a = 4.709 Å and c = 7.822 Å (Zeitschrift für Naturforschung B 33, 382, 1978; COD 7221362). The relaxed volume is 0.2% larger. In the measured cell, the relaxed fractional coordinates put every atom within 0.01 Å of its measured place."], "notes_on_the_results": {"notes": ["Relaxed SrCd₂Sb₂: space group P-3m1, 5 atoms in the primitive cell, 30.11 Å³ per atom, 6.13 g/cm³", "Neighbours: Sr has 6 Sb at 3.35 Å [octahedron]. Cd has 4 Sb (3 at 2.88 and 1 at 2.97 Å) and 3 Cd at 3.41 Å. Sb has 4 Cd (3 at 2.88 and 1 at 2.97 Å) and 3 Sr at 3.35 Å. The shortest Sr–Cd distance is 3.96 Å.", "Formation energy: −0.646 eV per atom, from fcc Sr (space group Fm-3m, ferromagnetic in r²SCAN+D3, unlike the real metal; the moments lower it by about 8 meV per atom), hcp Cd (space group P6_3/mmc) and rhombohedral Sb (space group R-3m).", "Magnetism: no moments survive from a start with parallel spins.", "Band gap (r²SCAN+D3): 0.39 eV, indirect, from Γ to a point near k = (0, 0, 0.18). At their nearest, the two edges' k-points lie 0.15 Å⁻¹ apart. The least direct gap is 0.44 eV, at a point near k = (0.01, 0, 0.07). Here k is in the reciprocal axes of the conventional cell."]}, "run_times": {"this_calculation": ["r²SCAN+D3 single point, 2 runs (5 atoms): 9 s (75 k-points, spin-polarised) and 10 s (288 k-points) on 4 vCPUs (Intel Xeon).", "r²SCAN+D3 relaxation (5 atoms, 144 k-points, 5 steps): 11 s on 4 vCPUs (Intel Xeon).", "r²SCAN+D3 single point with band energies, 5 runs (5 atoms, 196 k-points): from 7 s (bands at 6 k-points) to 21 s (bands at 117 k-points) on 4 vCPUs (Intel Xeon), summing to 59 s.", "s-dftd3, D3 dispersion energies at several volumes (5 atoms): 1 s on 4 vCPUs (AMD EPYC).", "Together these used 6.0 vCPU-minutes."]}}